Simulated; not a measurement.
{"formula": "YF3", "space_group": "Pnma", "property": "pair of antisites", "of": {"defect": "F and Y on each other's sites", "charge": 0}, "method": {"name": "r²SCAN supercell, relaxed in a fixed cell", "program": "dft", "known_error": "It wasn't checked against measurement; in seven tests a larger cell changed it by up to 0.34 eV, and may change it by more where the two atoms aren't neighbours or leave their sites."}, "notes": ["DFT relaxed at least one pair, and any others may have been relaxed only by a learned potential (PET-OMat).", "Only the neutral defect was calculated, though in a crystal with a gap a charged one may cost less.", "The remaining notes are on the crystal's structure and ground state.", "The gap of a halide in r²SCAN is typically 25 to 35% too narrow, by our tests."], "values": {"energy_to_exchange_two_nearby_atoms_eV": null}, "structure": {"cell": {"a": 6.376, "b": 6.863, "c": 4.377}, "sites": [["Y", "4c", 0.1311, 0.25, 0.062], ["F", "4c", 0.4774, 0.25, 0.9118], ["F", "8d", 0.1653, 0.5632, 0.8796]], "relaxed_in": "r²SCAN", "starting_structure": "a measured one from the Crystallography Open Database"}, "ground_state": {"method": "r²SCAN", "program": "dft", "energy_above_hull_meV_per_atom": 0, "magnetic_order": "none"}, "notes_on_the_results": {"notes": ["Its energy isn't settled. No pair that was calculated stays exchanged: on relaxing, an atom goes back to its own site, or to another site of its element, or a like atom takes the site that it left."]}, "run_times": {"this_property": ["The learned potential PET-OMat, relaxations of a supercell with an antisite pair, 2 runs (96 atoms): 79 s (4 defect positions) and 2.1 min (5 defect positions) on 16 vCPUs (AMD EPYC).", "r²SCAN relaxation in a fixed cell, 6 runs (96 atoms, 9 k-points): from 5.3 min (6 steps) to 36 min (28 steps) on 16 vCPUs, summing to 1.9 h.", "r²SCAN single point, 12 runs (96 atoms, 9 k-points, spin-polarised): 68 s to 6.1 min each on 16 vCPUs, summing to 38 min.", "r²SCAN single point, 2 runs (16 atoms): 22 s (54 k-points) and 38 s (108 k-points) on 4 vCPUs (Intel Xeon).", "Together these used 42 vCPU-hours.", "Its runs, timed or not, include those on the perfect crystal."]}}